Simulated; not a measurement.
{"formula": "La11In9Al4", "space_group": "Cmmm", "property": "Bader charges", "method": {"name": "r²SCAN, with Bader's analysis of the density", "program": "our DFT code", "known_error": "In our tests on over 100 crystals, our DFT code's and VASP's mean charges of an element differed by 0.01 e in the median, and by about 0.3 e at most, in perchlorates, where our DFT code's match a calculation with all the electrons."}, "notes": ["Sites are numbered by element in the order of the structure's list, and are given only where an element's atoms differ by 0.05 e or more.", "A Bader charge is not an oxidation state: in a salt it's usually smaller, and in an alloy it also counts how the atoms share the space.", "Our own script averages the atoms' charges, and gives any maximum of the density on a bond between two like atoms of a non-metal or metalloid to those atoms.", "Electrons between the atoms, as in an electride, count as an atom's unless the density has a maximum there."], "values": {"mean_charges_e": {"La": 1.15, "In": -1.09, "Al": -0.7}, "charges_of_unlike_sites_e": {"La1": 1.25, "La2": 1.24, "La3": 1.12, "La4": 1.25, "La5": 1.03, "In1": -0.84, "In2": -1.13, "In3": -1.11}, "mean_basin_volumes_Å3": {"La": 26.0, "In": 34.7, "Al": 25.0}}, "structure": {"cell": {"a": 14.202, "b": 21.373, "c": 4.596}, "sites": [["La", "2a", 0, 0, 0], ["La", "4g", 0.2943, 0, 0], ["La", "4i", 0, 0.1707, 0], ["La", "4i", 0, 0.3681, 0], ["La", "8p", 0.2345, 0.1756, 0], ["In", "2c", 0.5, 0, 0.5], ["In", "8q", 0.1075, 0.2686, 0.5], ["In", "8q", 0.1428, 0.074, 0.5], ["Al", "8q", 0.1522, 0.4005, 0.5]], "relaxed_in": "r²SCAN", "starting_structure": "a calculated one from the Alexandria database"}, "ground_state": {"method": "r²SCAN", "program": "our DFT code", "energy_above_hull_meV_per_atom": 57, "magnetic_order": "none"}, "run_times": {"this_property": ["Our DFT code, r²SCAN single point with Bader charges (24 atoms, 144 k-points): 40 s on 16 vCPUs (Intel Xeon)."]}}